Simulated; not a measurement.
{"formula": "Ti2Zn2Ga", "space_group": "Cmmm", "property": "plasma frequency and Fermi velocity", "method": {"name": "r²SCAN", "program": "The DFT code and BoltzTraP2 26.3.1", "known_error": "In our tests on 28 metals, its plasma frequencies missed the measured ones by 13% in the median and were mostly too high, most of all in the magnets Fe and FeSn, at 1.7 and 2.6 times the measured."}, "notes": ["BoltzTraP2 interpolated the bands from 452 irreducible k-points. The sums over the Fermi surface are at 300 K, without spin–orbit coupling. The plasma frequency is Drude's, unscreened. All electrons are taken to have one mean free path λ, which isn't calculated. Correlations that make electrons heavier are left out."], "values": {"plasma_frequency_eV": 4.5, "rms_fermi_velocity_1e5_m_per_s": 4.28, "resistivity_times_mean_free_path_1e-16_ohm_m2": 10.9, "lowest_plasma_frequency_eV": 3.82, "highest_plasma_frequency_eV": 5.12, "resistivity_times_mean_free_path_along_best_axis_1e-16_ohm_m2": 8.29, "resistivity_times_mean_free_path_along_worst_axis_1e-16_ohm_m2": 15.0}, "structure": {"cell": {"a": 2.772, "b": 20.281, "c": 2.762}, "sites": [["Ti", "4i", 0, 0.0969, 0], ["Zn", "4j", 0, 0.3041, 0.5], ["Ga", "2c", 0.5, 0, 0.5]], "relaxed_in": "r²SCAN", "starting_structure": "a calculated one from the Alexandria database"}, "ground_state": {"method": "r²SCAN", "program": "dft", "energy_above_hull_meV_per_atom": 135, "magnetic_order": "none"}, "notes_on_the_results": {"notes": ["The plasma frequency is 5.12 eV along c, 4.47 along a and 3.82 along b, with a root mean square of 4.50. On their own k-mesh, these sums have 0.66 states per eV and atom at the Fermi level.", "The resistivity times λ is 8.29 × 10⁻¹⁶ Ω m² along c, 11.4 along a and 15.0 along b, with a harmonic mean of 10.9."]}, "run_times": {"this_property": ["r²SCAN single point with band energies, 3 runs (5 atoms, 630 k-points): from 18 s (bands at 189 k-points) to 22 s (bands at 452 k-points) on 4 vCPUs (Intel Xeon), summing to 58 s.", "BoltzTraP2, band interpolation and Boltzmann transport, 2 runs (5 atoms, 6 bands): 6 s (189 irreducible k-points) and 8 s (452 irreducible k-points) on 4 vCPUs (AMD EPYC).", "Together these used 4.8 vCPU-minutes."]}}